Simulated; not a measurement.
{"series": "recombinative desorption, as the reaction changes (crystal: Si; face: (001)-2×1; cover of the other sites: H; site: facing atoms of two dimer rows; site's atoms: Si and Ge)", "what_changes": "the reaction", "about": "These values are gathered from the members' own records, and the series may have further members that aren't given here. A pair of members is compared in the methods that have both. The methods disagree on it if two put it in opposite orders, each by more than any stated margin, and it's otherwise too close to tell if one is within that margin. Signs are counted likewise. A percentage is null where the mean size is within the margin. Agreement between methods doesn't show that they're right.", "quantities": [{"quantity": "the reaction energy, in eV", "methods_and_checks": [{"for": ["Cl* + H* → HCl(g), at facing atoms of two dimer rows (Si–Cl and Ge–H)", "I* + H* → HI(g), at facing atoms of two dimer rows (Si–I and Ge–H)"], "about": "Plane-wave PAW DFT on slabs in the DFT code, with no zero-point terms. A learned potential proposed the structures, r²SCAN+rVV10 converged them, and any other method is a single point on those. This sort of step missed our check against measurements. Against 6 measured barriers to the desorption of H₂ from Si, Ge and diamond, and of HCl and HBr from Ge, with zero-point terms added and the lowest of our mechanisms for each, r²SCAN+rVV10 was off by 0.33 eV on average (15% of their mean size), and too high in 4. On the same structures the error was 0.34 eV (15%) in HSE06-D3(BJ), 0.43 eV (19%) in rev-vdW-DF2, 0.49 eV (21%) in RPBE. Of 8 differences over 0.3 eV between those cases, r²SCAN+rVV10 had the right sign in 8, and was off by 0.63 eV (39%) on average. Most of the references rest on desorption peaks with an assumed prefactor, and are uncertain by about 15%. The largest misses, on diamond, are each for one mechanism. RPBE has no dispersion term, so can put a state that dispersion binds, as it does a large adsorbed molecule, far too high. The methods' agreement is therefore also counted without it."}, {"for": ["H* + H* → H₂(g), at facing atoms of two dimer rows (Si–H and Ge–H)"], "about": "Plane-wave PAW DFT on slabs in the DFT code, with no zero-point terms. A learned potential proposed the structures, r²SCAN+rVV10 converged them, and any other method is a single point on those. This sort of step missed our check against measurements. Against 6 measured barriers to the desorption of H₂ from Si, Ge and diamond, and of HCl and HBr from Ge, with zero-point terms added and the lowest of our mechanisms for each, r²SCAN+rVV10 was off by 0.33 eV on average (15% of their mean size), and too high in 4. On the same structures the error was 0.34 eV (15%) in HSE06-D3(BJ), 0.43 eV (19%) in rev-vdW-DF2, 0.49 eV (21%) in RPBE. Of 8 differences over 0.3 eV between those cases, r²SCAN+rVV10 had the right sign in 8, and was off by 0.63 eV (39%) on average. Most of the references rest on desorption peaks with an assumed prefactor, and are uncertain by about 15%. The largest misses, on diamond, are each for one mechanism. RPBE has no dispersion term, so can put a state that dispersion binds, as it does a large adsorbed molecule, far too high. The methods' agreement is therefore also counted without it. A value “on a cluster” is a hybrid's on the slab, corrected to the named method on a cluster that is cut from it, and so isn't independent of that hybrid's."}], "members": [{"member": "Cl* + H* → HCl(g), at facing atoms of two dimer rows (Si–Cl and Ge–H)", "note": "Its own record lists a doubt.", "r²SCAN+rVV10": 2.9, "HSE06-D3(BJ)": 2.91, "rev-vdW-DF2": 2.82, "RPBE": 2.46}, {"member": "H* + H* → H₂(g), at facing atoms of two dimer rows (Si–H and Ge–H)", "note": "Its own record lists a doubt.", "r²SCAN+rVV10": 2.06, "HSE06-D3(BJ)": 2.09, "rev-vdW-DF2": 1.97, "RPBE": 1.81}, {"member": "I* + H* → HI(g), at facing atoms of two dimer rows (Si–I and Ge–H)", "note": "Its own record lists a doubt.", "r²SCAN+rVV10": 3.02, "HSE06-D3(BJ)": 3.14, "rev-vdW-DF2": 2.93, "RPBE": 2.49}], "agreement": {"margin": 0.03, "all methods but RPBE": {"on_each_member's_sign": {"agree": 3, "disagree": 0}, "on_each_pair's_order": {"agree": 3, "disagree": 0}}, "all methods": {"on_each_member's_sign": {"agree": 3, "disagree": 0}, "on_each_pair's_order": {"agree": 2, "disagree": 0, "too_close_to_tell": 1}}, "HSE06-D3(BJ) against r²SCAN+rVV10": {"on_each_member's_sign": {"agree": 3, "disagree": 0}, "on_each_pair's_order": {"agree": 3, "disagree": 0}, "mean_difference": 0.0533, "mean_absolute_difference_as_percent_of_the_mean_size": 2.0, "mean_absolute_difference_in_changes_between_members_as_percent_of_their_mean_size": 11.5}, "rev-vdW-DF2 against r²SCAN+rVV10": {"on_each_member's_sign": {"agree": 3, "disagree": 0}, "on_each_pair's_order": {"agree": 3, "disagree": 0}, "mean_difference": -0.0867, "mean_absolute_difference_as_percent_of_the_mean_size": 3.3, "mean_absolute_difference_in_changes_between_members_as_percent_of_their_mean_size": 1.0}, "RPBE against r²SCAN+rVV10": {"on_each_member's_sign": {"agree": 3, "disagree": 0}, "on_each_pair's_order": {"agree": 2, "disagree": 0, "too_close_to_tell": 1}, "mean_difference": -0.407, "mean_absolute_difference_as_percent_of_the_mean_size": 15.3, "mean_absolute_difference_in_changes_between_members_as_percent_of_their_mean_size": 29.2}}}]}